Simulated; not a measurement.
{"formula": "ScZr2Cu4Si4", "space_group": "Immm", "property": "electric field gradients and quadrupole couplings", "method": {"name": "r²SCAN", "program": "dft", "known_error": "In our tests on 74 crystals, 83 quadrupole couplings of various elements lay typically 10% from the measured ones, and within 25% four times in five, though small ones can be far off."}, "notes": ["The gradients are for atoms at rest. Vzz is the tensor's principal value of largest size. A coupling is the size of eQVzz/h, for the isotope's tabulated quadrupole moment Q (Stone, IAEA, INDC(NDS)-0833, 2021). A site's number counts its element's sites in the structure's order."], "caution": "Some of these results are doubtful; see the notes after them.", "structure": {"cell": {"a": 3.937, "b": 6.388, "c": 13.048}, "sites": [["Sc", "2a", 0, 0, 0], ["Zr", "4j", 0.5, 0, 0.3754], ["Cu", "8l", 0, 0.3073, 0.329], ["Si", "4h", 0, 0.1904, 0.5], ["Si", "4i", 0, 0, 0.2155]], "relaxed_in": "r²SCAN", "starting_structure": "a calculated one from the Open Quantum Materials Database"}, "values": {"sites": {"Sc": {"Vzz_1e21_V_per_m2": -0.5, "asymmetry": 0.87, "isotope": "45Sc", "quadrupole_coupling_size_MHz": 2.64, "highest_NQR_line_MHz": 0.52}, "Zr": {"Vzz_1e21_V_per_m2": 3.48, "asymmetry": 0.45, "isotope": "91Zr", "quadrupole_coupling_size_MHz": 14.8, "highest_NQR_line_MHz": 4.29}, "Cu": {"Vzz_1e21_V_per_m2": -1.98, "asymmetry": 0.44, "Vzz_axis": "at 58° to its shortest bond (to Si)", "isotope": "63Cu", "quadrupole_coupling_size_MHz": 10.5, "highest_NQR_line_MHz": 5.44}, "Si1": {"Vzz_1e21_V_per_m2": 1.76, "asymmetry": 0.05}, "Si2": {"Vzz_1e21_V_per_m2": 2.85, "asymmetry": 0.13}}}, "ground_state": {"method": "r²SCAN", "program": "dft", "energy_above_hull_meV_per_atom": 16, "magnetic_order": "none"}, "notes_on_the_results": {"notes": ["By Löwdin's projections, Cu's d orbitals hold 9.68 electrons, and dxy + dx²−y² − (dxz + dyz)/2 − dz² is +0.02, with z along the axis of Vzz. These counts move charge from anions to cations, so they compare only between sites with like neighbours, and to about 0.03 electron. A positive imbalance makes Vzz more positive, but uneven p orbitals, which aren't counted, often outweigh it.", "At Sc, Zr, Si1 and Si2, a coarser mesh of k-points may change the gradient by up to a quarter, or by 0.04 × 10²¹ V/m² where it is small.", "Where the asymmetry is near 1, Vzz's sign and axis say little."]}, "run_times": {"this_property": ["r²SCAN single point with electric field gradients (11 atoms, 1,280 k-points): 15 s on 16 vCPUs (AMD EPYC).", "r²SCAN single point with electric field gradients (11 atoms, 512 k-points): 26 s on 4 vCPUs (AMD EPYC).", "r²SCAN single point (11 atoms, 512 k-points): 37 s on 4 vCPUs (AMD EPYC).", "Together these used 8.2 vCPU-minutes."]}}